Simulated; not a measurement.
{"formula": "CdF2", "space_group": "Fm-3m", "property": "effective masses", "method": {"name": "r²SCAN without spin–orbit coupling or phonons, as the bare bands' conductivity masses, averaged over each edge's carriers at 300 K", "program": "Our DFT code and BoltzTraP2 26.3.1", "known_error": "In our tests against HSE06 with spin–orbit coupling, r²SCAN's mean masses were 8% off for the electrons of 12 semiconductors and 13% off for the holes of nine, which were mostly too light."}, "notes": ["The distance to the next band is the least at one k-point, among the states within 0.1 eV of the edge.", "The remaining notes are on the crystal's structure and ground state.", "The gap of a halide in r²SCAN is typically 25 to 35% too narrow, by our tests."], "structure": {"cell": {"a": 5.389}, "sites": [["Cd", "4a", 0, 0, 0], ["F", "8c", 0.25, 0.25, 0.25]], "relaxed_in": "r²SCAN", "starting_structure": "a measured one from the Crystallography Open Database"}, "values": {"electron_mass_mₑ": 0.41, "electron_density_of_states_mass_mₑ": 0.41, "effective_density_of_conduction_states_at_300_K_per_cm3": 6.5e+18, "conduction_bottom_at": "Γ", "distance_to_the_next_conduction_band_eV": "over 5", "hole_mass_mₑ": 3.0, "hole_density_of_states_mass_mₑ": 11, "effective_density_of_valence_states_at_300_K_per_cm3": 9.1e+20, "valence_top_at": "W", "distance_to_the_next_valence_band_eV": 0.0}, "measured": ["Measured: electron mass 0.4 m_e."], "ground_state": {"method": "r²SCAN", "program": "our DFT code", "energy_above_hull_meV_per_atom": 0, "magnetic_order": "none"}, "notes_on_the_results": {"notes": ["Electrons, whose edge lies at Γ: 0.41 mₑ in all directions. Their density-of-states mass, with all bands and valleys, is 0.41 mₑ. At the edge's own wavevector, the next band lies 9.84 eV higher. Among the states within 0.1 eV of the edge, that vertical distance falls to about 9.58 eV.", "The remaining notes are on the crystal's structure and ground state.", "Only estimates put some other structures of this formula higher, so one may still be lower. They rest on stored DFT results in our DFT code's r²SCAN+rVV10 and VASP's r²SCAN+D4, shifted by a fit to the scale of our DFT code's r²SCAN. Only the shift depends on structures that a learned potential relaxed."]}, "run_times": {"this_property": ["Our DFT code, r²SCAN single point with band energies, 6 runs (3 atoms, 6×6×6 k-mesh): from 4 s (bands at 56 k-points) to 5 s (bands at 320 k-points) on 4 vCPUs (AMD EPYC), summing to 25 s.", "BoltzTraP2, band interpolation and Boltzmann transport (3 atoms, 3 bands, 391 irreducible k-points): 41 s on 4 vCPUs (Intel Xeon).", "Together these used 4.4 vCPU-minutes."]}}